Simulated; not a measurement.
{"formula": "Dy3NTe3", "space_group": "P2_1/c", "property": "dielectric response", "method": {"name": "r²SCAN perturbation theory for the field, and r²SCAN+rVV10 finite displacements for the vibrations, at 0 K", "program": "our DFT code", "known_error": "In our tests against measurements, in r²SCAN, electronic permittivities of main-group and closed-shell compounds were typically 4% too high (65 crystals), and static ones under 20 were 4% off (85, mostly measured at room temperature), but no tested crystal had 4f in the core without being an oxide."}, "notes": ["In our tests on crystals that have gaps under 1.5 eV and no Pb or Bi, the electronic permittivity was up to 40% off.", "The indices and the reflectance, at normal incidence, hold well below the gap and above the vibrations, and the polarisability is by Clausius and Mossotti's relation. A single permittivity is a mean over directions, and the single index and the reflectance follow from the mean electronic permittivity. The principal indices are listed lowest first, and the birefringence is their spread.", "Tensors have x along a and y in the plane of a and b, and a Born tensor is that of the atom at its site's listed position, with a row for each direction of the field. An element's sites are numbered in the structure's order.", "The listed frequencies are harmonic, at Γ and transverse, with each degenerate set given once. Stability away from Γ wasn't calculated.", "The values leave out spin–orbit coupling.", "The remaining notes are on the crystal's structure and ground state.", "Dy is calculated as trivalent, with its 4f electrons held in the core, so their moment and levels are left out. Its PAW file is pslibrary's, regenerated with an added f projector that was set by agreement with VASP.", "The gap in r²SCAN+rVV10 is typically 20 to 30% too narrow, by our tests.", "With spin–orbit coupling a gap in r²SCAN+rVV10 is usually too narrow, so it needn't be nearer the real one than the gap without.", "The ground state's values with spin–orbit coupling are our DFT code's without it, plus the changes that VASP finds in r²SCAN, since our DFT code can't add it with our PAW files that hold 4f electrons in the core."], "caution": "Some of these results are doubtful; see the notes after them.", "values": {"static_permittivity": 18.7, "electronic_permittivity": 8.56, "ionic_permittivity": 10.1, "refractive_index": 2.93, "principal_refractive_indices": [2.824, 2.952, 2.999], "birefringence": 0.176, "reflectance_below_the_gap": 0.241, "electronic_polarisability_Å3_per_formula_unit": 33.3, "static_permittivity_tensor": [[18.8, 0, 1.5], [0, 18.0, 0], [1.5, 0, 19.2]], "electronic_permittivity_tensor": [[8.92, 0, 0.12], [0, 7.97, 0], [0.12, 0, 8.79]], "born_charges_e": [{"site": "Dy1", "mean": 4.16, "tensor": [[4.48, -0.13, -0.23], [0.24, 3.9, -0.58], [-0.18, -0.08, 4.11]]}, {"site": "Dy2", "mean": 3.95, "tensor": [[3.85, 0.5, -0.38], [0.18, 4.13, 0.32], [-0.28, 0.18, 3.86]]}, {"site": "Dy3", "mean": 3.91, "tensor": [[4.01, 0.3, 0.27], [0.67, 3.34, -0.27], [0.22, 0.08, 4.37]]}, {"site": "N", "mean": -4.24, "tensor": [[-3.74, -0.17, -0.17], [0.16, -4.72, 0.27], [-0.21, 0.61, -4.27]]}, {"site": "Te1", "mean": -2.46, "tensor": [[-2.81, 0.46, -0.21], [0.29, -2.29, -0.23], [-0.28, -0.32, -2.26]]}, {"site": "Te2", "mean": -2.61, "tensor": [[-2.77, 0.07, 0.48], [0.09, -2.29, -0.63], [0.29, -0.39, -2.76]]}, {"site": "Te3", "mean": -2.71, "tensor": [[-3.03, -0.49, 0.23], [-0.73, -2.06, 0.38], [0.44, 0.4, -3.05]]}], "infrared_active_frequencies_cm-1": [39, 51, 53, 56, 58, 69, 71, 74, 76, 78, 84, 87, 88, 100, 104, 105, 105, 106, 113, 117, 117, 126, 131, 132, 137, 141, 141, 144, 149, 151, 157, 168, 178, 445, 449, 475, 478, 541, 572], "permittivity_that_each_adds": [0.44, 0.01, 0.41, 0.11, 0.01, 1.23, 0.33, 0.0, 1.15, 0.0, 0.61, 0.12, 0.09, 0.25, 0.24, 0.24, 0.26, 0.08, 0.02, 0.17, 0.05, 0.45, 0.04, 0.06, 0.06, 0.19, 1.03, 0.25, 0.53, 0.11, 0.05, 0.05, 0.0, 0.46, 0.0, 0.47, 0.1, 0.41, 0.05], "other_optical_frequencies_cm-1": [34, 36, 44, 58, 59, 60, 68, 70, 71, 76, 79, 86, 86, 93, 96, 99, 102, 107, 112, 114, 115, 116, 123, 129, 131, 132, 134, 137, 139, 145, 148, 148, 153, 160, 186, 187, 393, 396, 534, 540, 545, 552], "highest_polar_longitudinal_frequency_cm-1": 586}, "structure": {"cell": {"a": 8.056, "b": 11.887, "c": 8.602, "beta": 109.09}, "sites": [["Dy", "4e", 0.1021, 0.0229, 0.3612], ["Dy", "4e", 0.2676, 0.7094, 0.1555], ["Dy", "4e", 0.3403, 0.0885, 0.7952], ["N", "4e", 0.1736, 0.5347, 0.1237], ["Te", "4e", 0.0079, 0.234, 0.6873], ["Te", "4e", 0.2745, 0.5196, 0.5841], ["Te", "4e", 0.4537, 0.1901, 0.5162]], "relaxed_in": "r²SCAN+rVV10", "starting_structure": "a calculated one from the Materials Project"}, "ground_state": {"method": "r²SCAN+rVV10", "program": "our DFT code", "energy_above_hull_meV_per_atom": 0, "magnetic_order_without_4f_moments": "none"}, "notes_on_the_results": {"notes": ["The least direct gap is only 1.40 eV in r²SCAN+rVV10, whose gaps are usually too narrow, so the electronic permittivity and the figures that grow with it may be too large. In our tests r²SCAN's ε∞ was 7% above measurement in GaAs, but 29% in Cu₂O, whose band edge has d states.", "Of the 10.1 that the ions add to the mean permittivity, 1.23 comes from the vibration at 69 cm⁻¹ (kinetic energy 61% Te and 39% Dy), 1.15 from that at 76 cm⁻¹ (70% Dy and 28% Te) and 1.03 from that at 141 cm⁻¹ (51% Dy and 49% Te). The lowest vibration that adds 0.1 or more is at 39 cm⁻¹ (52% Dy and 47% Te), and adds 0.44. The polar vibrations' mean frequency, weighted by what each adds and taken over inverse squares, is 86 cm⁻¹.", "The lowest optical vibration's kinetic energy is 57% Dy and 43% Te, and the highest one's 97% N.", "The structure's symmetry forbids piezoelectricity.", "The remaining notes are on the crystal's structure and ground state.", "Learned potentials relaxed some other structures of this formula and put them higher, and DFT didn't calculate them, so one may still be lower.", "The ground state's band edges weren't searched for again with spin–orbit coupling, so its gap with that may be too wide."]}, "run_times": {"this_property": ["Our DFT code, r²SCAN+rVV10 finite-difference Γ-point phonons with their ground state (28 atoms, 32 k-points): 84 min on 16 vCPUs (Intel Xeon).", "Our DFT code, r²SCAN DFPT permittivity and Born charges with their ground state (28 atoms, 32 k-points, 144-point k-mesh for the field's response in a reduced basis): 25 min on 16 vCPUs (AMD EPYC).", "Together these used 29 vCPU-hours."]}}